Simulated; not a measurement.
{"formula": "AuIrSe2", "space_group": "R-3m", "property": "orbital make-up of the electronic states", "method": {"name": "r²SCAN, with Löwdin's projections of the states", "program": "our DFT code", "known_error": "In our tests on 61 crystals, our DFT code and VASP agreed within 0.05 eV on a centre and 1 point on a share nine times in ten, but another choice of orbitals often changes a share by 10 to 60% of itself, and typically moves a centre by 0.1 eV, or by 0.3 for an early metal's d and 0.7 for a metal's p."}, "notes": ["Our DFT code projects the states on free atoms' orbitals, made orthogonal by Löwdin's method, and our own script averages over energy, so counts and shares are approximate.", "A shell's centre is the mean energy of the middle 80% of its filled states, over all its element's atoms, and its marks are the means around their 10% and 90% points. Its count includes its share of the bonds, so a formally empty shell has one too.", "Energies are from the valence-band top, and states are counted down to −12 eV, or −17 for Se 4p. A shell may have gaps between its marks, so its centre is a mean and needn't be a level. Weight in a distant band can pull a mark far out, and the centre too.", "The shares of the highest filled and the lowest empty state are means over any states that are degenerate with them. Those within 0.3 eV can differ, since a flatter band nearby can outweigh that state.", "The rest of the states lies in shells that aren't named, such as most elements' outer s, or in no orbital, as between the atoms. Most metals' empty p shells aren't projected on, so their neighbours' counts and shares take in part of that weight.", "These states are calculated without spin–orbit coupling, which would split Au 5d, Ir 5d and Se 4p."], "values": {"filled_shells": {"Au 5d": {"electrons_per_atom": 9.6, "centre_eV": -3.13, "lower_mark_eV": -4.8, "upper_mark_eV": -2.1}, "Ir 5d": {"electrons_per_atom": 7.7, "centre_eV": -2.56, "lower_mark_eV": -5.5, "upper_mark_eV": -0.7}, "Se 4p": {"electrons_per_atom": 4.3, "centre_eV": -4.04, "lower_mark_eV": -6.6, "upper_mark_eV": -0.9}}, "shares_within_0.3_eV_of_the_valence_band_top_percent": {"Se 4p": 56, "Ir 5d": 35, "Au 5d": 6, "the rest": 3}, "shares_within_0.3_eV_of_the_conduction_band_bottom_percent": {"Ir 5d": 46, "Se 4p": 16, "Au 5d": 4, "the rest": 33}, "shares_of_the_highest_filled_state_percent": {"Se 4p": 51, "Ir 5d": 41, "Au 5d": 5, "the rest": 3}, "shares_of_the_lowest_empty_state_percent": {"Ir 5d": 50, "Se 4p": 12, "Au 5d": 5, "the rest": 34}}, "structure": {"cell": {"a": 3.751, "c": 21.899}, "sites": [["Au", "3a", 0, 0, 0], ["Ir", "3b", 0, 0, 0.5], ["Se", "6c", 0, 0, 0.1107]], "relaxed_in": "r²SCAN", "starting_structure": "a calculated one from the Alexandria database"}, "ground_state": {"method": "r²SCAN", "program": "our DFT code", "energy_above_hull_meV_per_atom": 36, "magnetic_order": "none"}, "notes_on_the_results": {"notes": ["The remaining notes are on the crystal's structure and ground state.", "At its size, the gap in r²SCAN is typically 20 to 40% too narrow, by our tests, and can be under half the real one."]}, "run_times": {"this_property": ["Our DFT code, r²SCAN single point with density of states (4 atoms, 9×9×9 k-mesh, 17×17×17 k-mesh for the density of states): 11 s on 16 vCPUs (AMD EPYC)."]}}